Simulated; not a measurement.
{"formula": "In12Sn6Bi", "space_group": "R-3m", "property": "optical response and colour of a metal", "method": {"name": "r²SCAN", "program": "dft", "known_error": "In our tests on 21 metals, its reflectance near 633 nm missed the measured one by 4 percentage points in the median, but by 19 to 28 in copper, TiN and AuAl₂, and in an earlier test by 38 in VN."}, "notes": ["The spectrum is that of independent particles, without local fields or spin–orbit coupling. The free electrons' damping isn't calculated, but taken as 0.1 eV. The transitions between bands are smeared by 0.1 eV, and their lifetimes, which would smooth peaks and dips, are left out.", "A reflectance is a flat surface's at normal incidence, and the colour is that of its mirror reflection in daylight. They and ε are means over polarisations. The film is free-standing and has that mean ε, and the sunlight is AM1.5G. The sphere is far smaller than the wavelength, and a value for a range is a mean over photon energy.", "The lowest plasmon is taken as the first energy at which ε₁ rises through zero with an ε₂ under 2, or under 5 if that zero is sharp. The strongest peak of energy loss can lie far higher. Over 8 eV ε₁ often grazes zero, so the plasmon can be many eV wide, and another zero could have counted. Its energy hasn't been tested against measurement.", "The remaining notes are on the crystal's structure and ground state.", "r²SCAN puts grey tin, the reference for Sn, about 0.1 eV per atom too far below white tin, the metal (against the real difference in Mehl et al., arXiv:2010.07168). So a metal's formation energy can be about 0.1 eV too high for each Sn atom, as our fit to measured intermetallics also finds, with a wide scatter. That changes its energy above the hull only where elemental Sn is a competing phase."], "values": {"unscreened_plasma_energy_of_free_electrons_eV": 4.33, "least_unscreened_plasma_energy_over_polarisations_eV": 4.22, "polarisation_of_plasmon_and_onset": "none, as they are those of the mean ε", "lowest_plasmon_eV": 11.83, "interband_onset_eV": null, "reflectance_percent": {"450 nm": 80, "550 nm": 80, "633 nm": 82, "650 nm": 82}, "permittivity_at_633_nm": {"ε1": -32, "ε2": 25}, "interband_ε2": {"0.5 eV": 209, "0.75 eV": 134, "1 eV": 81, "1.25 eV": 60, "1.5 eV": 45, "2 eV": 23, "3 eV": 9.0, "5 eV": 2.1}, "plasmonic_quality_−ε1/ε2_at_633_nm": 1.3, "colour_CIELAB": {"L*": 92, "a*": 1, "b*": 0, "C*": 1}, "sunlight_absorbed_by_an_opaque_piece_percent": 18, "daylight_through_a_10_nm_film_percent": 14, "width_of_hyperbolic_range_eV": 0.0, "absorption_of_a_small_sphere_in_water_um2_per_um3": {"400 to 700 nm": 7.0, "700 to 1350 nm": 1.8}, "mean_interband_ε2_from_800_to_2500_nm": 97}, "structure": {"cell": {"a": 14.432, "c": 9.176}, "sites": [["In", "18f", 0.3806, 0, 0], ["In", "18h", 0.0853, 0.9147, 0.7512], ["Sn", "18h", 0.1303, 0.8697, 0.0727], ["Bi", "3b", 0, 0, 0.5]], "relaxed_in": "r²SCAN", "starting_structure": "a calculated one from the Alexandria database"}, "ground_state": {"method": "r²SCAN", "program": "dft", "energy_above_hull_meV_per_atom": 94, "magnetic_order": "none"}, "notes_on_the_results": {"notes": ["The free electrons' plasma energy is 4.33 eV (4.2 across c and 4.6 along c). With the transitions between bands, the lowest plasmon lies at 11.83 eV, where the mean ε₁ rises through zero and ε₂, with the free electrons' part, is 0.20.", "The mean ε₂ of the transitions between bands is already over 1 at 0.3 eV, the lowest energy that is looked at, so no onset is given. A clear window, in which it stays under 1 just above the plasmon, is looked for only where the plasmon lies under 5 eV.", "At 633 nm, depending on the polarisation, it reflects 81% across c and 84% along c, a contrast of 3 points.", "The absorption of a small sphere of it in water has no strong, clear peak between 0.5 and 5 eV, but rises to 115 μm² per μm³ by 5 eV. The sphere's plasmon needs ε₁ near −3.5 and a small ε₂."]}, "run_times": {"this_property": ["r²SCAN single point with independent-particle optics (19 atoms, 5×5×5 k-mesh, 279 bands, k·p interpolation between the k-points): 93 s on 16 vCPUs (Intel Xeon)."]}}